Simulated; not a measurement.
{"formula": "AgTi2Se4", "space_group": "P2/m", "property": "relaxed structure and formation energy", "method": {"name": "r²SCAN", "program": "dft", "known_error": "On compounds other than oxides and halides in our tests, it missed measured formation enthalpies by 0.06 eV per atom and volumes by 1.6% on average. Its competing phases and elements may have used any of our builds. Put on one zero, their energies agreed within 0.13 meV per atom in nine of ten, but about one magnetic run in fifty ended in another state."}, "notes": ["A learned potential took the relaxation's first steps, and DFT finished it. No distortion of lower symmetry was looked for, except any that an order of spins or orbitals brings, so the crystal may be unstable against one.", "The hull is built from a list of measured and predicted phases of these elements, in the same method. Most of those were relaxed by a learned potential and then loosely by DFT, which in a few left the potential's cell as it was.", "In our tests the cohesive energies of 22 transition metals missed by 0.4 eV per atom on average, and a compound carries its elements' errors in proportion.", "The states at the Fermi level are averaged over about 0.1 eV.", "A label such as Ti1 counts that element's sites, in the structure's order.", "The formation energy is relative to fcc Ag, ω-Ti (lower in r²SCAN than its usual form) and trigonal Se.", "Our list of phases has no other structure of this formula, so none was compared.", "Without a U, r²SCAN can turn an insulating sulfide or selenide with moments into a metal, as r²SCAN did GaV₄S₈ in our tests, though most such metals had no gap in HSE06 either."], "caution": "Some of these results are doubtful; see the notes after them.", "values": {"formation_energy_eV_per_atom": -1.068, "energy_above_hull_meV_per_atom": 44, "cohesive_energy_eV_per_atom": 4.26, "band_gap_eV": 0.0, "states_at_fermi_level_per_eV_per_atom": 0.49, "unenhanced_sommerfeld_coefficient_mJ_per_K2_per_mol_of_atoms": 1.16, "density_g_per_cm3": 5.62, "volume_Å3_per_atom": 21.92, "magnetic_order": "antiferromagnetic", "kind_of_order_is_decided_in_this_method": false, "net_moment_μB_per_formula_unit": 0.0, "dimensions_of_bonding": 3, "is_polar": false, "nearest_neighbours_Å": {"Ti–Se": 2.57, "Ag–Se": 2.75}, "neighbours": {"Ag": "6 Se (2 at 2.75 and 4 at 2.83 Å) [AgSe₆ octahedron, angles 80 to 100°]", "Ti1": "6 Se at 2.60 Å [TiSe₆ octahedron]", "Ti2": "6 Se at 2.57 Å [TiSe₆ octahedron]", "Se1": "3 Ti (2 at 2.57 and 1 at 2.60 Å) and 1 Ag at 2.75 Å", "Se2": "3 Ti (1 at 2.57 and 2 at 2.60 Å) and 2 Ag at 2.83 Å"}, "shortest_distances_of_other_pairs_Å": {"Ag–Ti": 3.35, "Ti–Ti": 3.63, "Ag–Ag": 3.65}, "lowest_mixture_of_other_formulas": [{"formula": "TiSe2", "space_group": "P-3m1", "share_of_atoms": 0.857, "formation_energy_eV_per_atom": -1.297, "structure_is_from": "the Materials Project"}, {"formula": "Ag", "share_of_atoms": 0.143}], "energy_above_that_mixture_meV_per_atom": 44}, "structure": {"cell": {"a": 6.283, "b": 3.646, "c": 6.702, "beta": 91.49}, "sites": [["Ag", "1a", 0, 0, 0], ["Ti", "1c", 0, 0, 0.5], ["Ti", "1h", 0.5, 0.5, 0.5], ["Se", "2m", 0.3323, 0, 0.276], ["Se", "2n", 0.1764, 0.5, 0.7266]], "relaxed_in": "r²SCAN", "before_relaxation": {"source": "a calculated one from the Alexandria database", "space_group": "P2/m", "cell": {"a": 6.238, "b": 3.622, "c": 6.835, "beta": 91.83}, "sites": [["Ag", "1a", 0, 0, 0], ["Ti", "1c", 0, 0, 0.5], ["Ti", "1h", 0.5, 0.5, 0.5], ["Se", "2m", 0.3315, 0, 0.2761], ["Se", "2n", 0.1776, 0.5, 0.7262]]}}, "notes_on_the_results": {"notes": ["Through its 6 Se, Ag shares faces with 2 Ti, edges with 2 Ag, and corners with 12 Ti. Through its 6 Se, Ti1 shares faces with 2 Ag, edges with 6 Ti, and corners with 4 Ag. Through its 6 Se, Ti2 shares edges with 6 Ti, and corners with 8 Ag.", "The magnetic order is undecided, since the lowest states are too close to rank with confidence. DFT often gives a metal weak moments that the real one lacks, so this one's may not be real."]}, "run_times": {"relaxation_and_ground_state": ["The learned potential PET-MAD, first guess at the structure, which DFT may not use (7 atoms): 9 s on 4 vCPUs (AMD EPYC).", "r²SCAN single point, 9 runs (7 atoms): from 13 s (60 k-points, spin-polarised) to 22 s (240 k-points, spin-polarised, light settings) on 4 vCPUs (AMD EPYC), summing to 2.8 min.", "r²SCAN single point, 12 runs (spin-polarised): from 14 s (14 atoms, 112 k-points, light settings) to 63 s (28 atoms, 150 k-points) on 16 vCPUs (AMD EPYC), summing to 5.6 min.", "r²SCAN relaxation (7 atoms, 240 k-points, spin-polarised, 5 steps): 11 s on 16 vCPUs (AMD EPYC).", "r²SCAN single point (7 atoms, 216 k-points, spin-polarised, light settings): 46 s on 4 vCPUs (AMD EPYC).", "r²SCAN single point, 3 runs (14 atoms, spin-polarised, light settings): from 37 s (108 k-points) to 63 s (120 k-points) on 16 vCPUs (AMD EPYC), summing to 2.6 min.", "r²SCAN single point with band energies (14 atoms, 280 k-points, bands at 236 k-points, spin-polarised): 58 s on 16 vCPUs (AMD EPYC).", "Together these used 2.7 vCPU-hours."]}}